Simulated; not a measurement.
{"formula": "Sr5V3O12F", "space_group": "P6_3/m", "property": "point defect", "of": {"defect": "O vacancy", "site": ["O", "6h", 0.5297, 0.1268, 0.25]}, "method": {"name": "DD-RSH-CAM supercell at one k-point, with the atoms held where r²SCAN left them after a search in PBEsol, and corrected for its size", "program": "Our DFT code for the hybrid's energies, with VASP 6.6.1 for the search and the defect's orbitals, our DFT code for the band gap and the permittivities, and pydefect 0.10.1 for the correction", "known_error": "Seven anion vacancies' levels were 0.2 eV from measured ones on average. Those checks against measurement, and any on this hybrid's levels in the notes, took its energies from VASP, and weren't repeated with our DFT code's, which are used here."}, "notes": ["Only the nearest neighbours are listed, so longer bonds may be left out.", "The remaining notes are on the crystal's structure and ground state.", "In our tests on thirteen oxides of pentavalent V, the gap in r²SCAN was from 13% narrower than the measured one to 30% wider, and more often wider."], "caution": "Some of these results are doubtful; see the notes after them.", "values": {"host_band_gap_eV": 7.93, "stable_charges": [2, 1, 0], "further_charges_may_be_stable": true, "transition_levels": [{"charges": "+2/+1", "above_valence_band_eV": 4.26, "below_conduction_band_eV": 3.67}, {"charges": "+1/0", "above_valence_band_eV": 5.73, "below_conduction_band_eV": 2.2}]}, "structure": {"cell": {"a": 10.008, "c": 7.43}, "sites": [["Sr", "4f", "1/3", "2/3", 0.0011], ["Sr", "6h", 0.0097, 0.2494, 0.25], ["V", "6h", 0.3991, 0.3678, 0.25], ["O", "6h", 0.1656, 0.6825, 0.25], ["O", "6h", 0.5297, 0.1268, 0.25], ["O", "12i", 0.0918, 0.3411, 0.5675], ["F", "2a", 0, 0, 0.25]], "relaxed_in": "r²SCAN", "starting_structure": "a calculated one from the Materials Project"}, "ground_state": {"method": "r²SCAN", "program": "our DFT code", "energy_above_hull_meV_per_atom": 0, "magnetic_order": "none"}, "notes_on_the_results": {"notes": ["Charges from +2 to 0 were calculated, in a supercell of 84 atoms whose images lie 10.0 Å apart. There, at one mean-value k-point, away from Γ, VASP relaxed eight defect structures with PBEsol, and then, with r²SCAN, the best at each charge that the defect held. A relaxation stops, often at its first step in the second functional, once it is predicted to gain under 4 meV more in the first or 8 meV in the second, and that gain is counted. One that runs out of steps may have up to 50 meV left. The size correction (after Kumagai and Oba) uses a static permittivity of 8.3 to 10.6 by axis. Of three sites it is on the one that is lowest at a charge of +2, by 0.88 and 2.80 eV in PBEsol. Its other charges were started only there, and on another site its levels may differ.", "VASP then ran DD-RSH-CAM on three of the defect's structures and on the perfect cell, with the atoms held. Those are the states that were stable in r²SCAN or might become so, and the hybrid hasn't tested any other charge. The valence-band top is the perfect cell's highest level, moved by r²SCAN's step from its k-point to the true top, and the gap of 7.9 eV is DD-RSH-CAM's by our DFT code. DD-RSH-CAM's share of exact exchange falls from 100% at short range to 31% at long range, which is the inverse of the crystal's electronic permittivity, and is half way between at 0.4 Å. Where a band edge is made of d levels whose shell isn't full, DD-RSH-CAM's gap can be far too wide: by 1 to 3 eV in the monoxides from MnO to NiO (Liu et al., 2020, J. Phys.: Condens. Matter 32, 015502). In our tests it is 0.7 eV too wide in TiO₂, whose shell is empty, and in LiCoO₂, whose cobalt has no moment, it is 6.5 eV where HSE06 gives 4.2. Our DFT code then ran each of VASP's DD-RSH-CAM supercells again, with its own PAW files, starting from VASP's spins, and sought no other spin. The hybrid's energies and forces, the potentials for its size corrections and the perfect cell's levels are all our DFT code's. VASP's runs give only the shapes and heights of the defect's orbitals, which decide whether a state counts, and the atoms' shares of the spin.", "As the Fermi level rises through the gap, the defect's charge goes from +2 to +1, then 0. (+2/+1) lies 4.26 eV above the valence-band top and 3.67 eV below the conduction-band bottom. (+1/0) lies 5.73 eV above the valence-band top and 2.20 eV below the conduction-band bottom. No negative state was found to be stable in the gap.", "Counting from the valence-band top, the study from r²SCAN's energies, in HSE06's gap of 5.7 eV, has (+2/+1) at 3.59 eV; (+1/0) at 4.02 eV. That puts (+2/+1) 2.07 eV and (+1/0) 1.64 eV below HSE06's conduction-band bottom.", "At a charge of +2, one O atom nearby moves 2.6 Å, to lie between two empty sites, and then has 1 V at 1.68 Å, while one other O atom moves 2.6 Å towards the site. At a charge of +1, with one unpaired electron and 95% of the atoms' spin on one V, one O atom nearby moves 2.6 Å, to lie between two empty sites, and then has 1 V at 1.73 Å and 1 Sr at 2.45 Å, while one other O atom moves 2.5 Å towards the site. At a charge of 0, its nearest V (at first 1.72 Å away) moves about 0.1 Å outwards.", "At a charge of +1, DD-RSH-CAM leaves a force of 3.5 eV/Å, net of any in the perfect cell, on an atom, so that state might gain up to some tenths of an eV by relaxing.", "No run was made at a negative charge, since the search stops where PBEsol shows no level of the defect's own for more electrons, so such a state isn't ruled out."]}, "run_times": {"this_property": ["Our DFT code, r²SCAN DFPT permittivity and Born charges with their ground state (42 atoms, 3×3×3 k-mesh, further k-points of its own for the field's response): 39 s on 16 vCPUs (AMD EPYC).", "Our DFT code, RPA@r²SCAN dielectric matrix at one q-point with its ground state (42 atoms, 2 k-points, 2,689 empty bands, 100 eV screening cutoff): 3.2 min on 16 vCPUs (AMD EPYC).", "Our DFT code, DD-RSH-CAM single point (42 atoms, 12 k-points): 4.1 min on 16 vCPUs (Intel Xeon).", "Our DFT code, DD-RSH-CAM's screened stand-in single point with band energies (42 atoms, 12 k-points, bands at 6 k-points): 6.2 min on 16 vCPUs (Intel Xeon).", "Our DFT code, r²SCAN single point (42 atoms, 3×3×3 k-mesh): 19 s on 4 vCPUs (AMD EPYC).", "Our DFT code, HSE06 single point with band energies (42 atoms, 12 k-points, bands at 6 k-points): 4.7 min on 16 vCPUs (AMD EPYC).", "Our DFT code, r²SCAN single point with band energies (42 atoms, 36 k-points, bands at 4 k-points): 13 s on 16 vCPUs (AMD EPYC).", "Our DFT code, r²SCAN DFPT Γ-point phonons, permittivity and Born charges with their ground state (42 atoms, 3×3×3 k-mesh, further k-points of its own for the field's response): 3.0 min on 16 vCPUs (AMD EPYC).", "pydefect, finite-size charge corrections, 12 runs: 2 to 4 s each on 4 vCPUs (AMD EPYC), summing to 31 s.", "Our DFT code, DD-RSH-CAM single point of a supercell, 4 runs (1 k-point): from 15 min (84 atoms) to 63 min (83 atoms, spin-polarised) on 4 vCPUs (Intel Xeon), summing to 2.1 h.", "Its runs, timed or not, include those on the perfect crystal, and the semilocal search for the defect's structures."]}}